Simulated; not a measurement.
{"material": "amorphous Si₃₇Ge₂₃Te₄₀", "nominal_atomic_percent": {"Ge": 23.0, "Si": 37.0, "Te": 40.0}, "how_its_cells_were_made": "A learned potential (a NEP) cooled 6 melts of about 100 atoms (starting temperature 1200 K) at 0.7 K/ps, under 0.3 GPa, and another, PET-MAD, annealed them. VASP, in r²SCAN+rVV10 without spin, then relaxed each glass's atoms and volume at 0 K. The melts were cooled under a load, which was chosen to bring six trial glasses near their measured densities. So fast a quench leaves more disorder than a real glass has, and the composition may really crystallise or unmix.", "cell": "Number 1 of 6. One cell's values scatter about the glass's.", "atoms_in_the_cell": {"Ge": 23, "Si": 37, "Te": 40}, "structure": {"method": "A learned potential's quench, last relaxed in r²SCAN+rVV10 by our DFT code.", "cubic_cell_side_angstrom": 14.359, "positions_angstrom": {"Ge": [[1.79, 5.8, 7.58], [3.39, 13.39, 3.92], [11.95, 11.43, 11.07], [5.85, 6.77, 13.5], [1.93, 0.92, 12.57], [5.28, 5.96, 3.11], [13.57, 9.55, 11.64], [5.26, 4.66, 8.26], [2.93, 7.99, 8.01], [5.66, 7.41, 5.07], [6.62, 6.11, 6.88], [8.84, 7.46, 10.8], [9.32, 13.07, 6.08], [9.15, 13.22, 13.55], [8.14, 4.18, 6.25], [4.54, 13.61, 10.53], [10.24, 2.05, 11.79], [13.22, 6.43, 5.18], [12.71, 2.42, 4.81], [7.65, 12.35, 2.91], [6.58, 10.3, 0.36], [12.96, 5.02, 10.71], [14.13, 3.56, 3.19]], "Si": [[1.86, 4.51, 3.93], [13.55, 10.21, 7.52], [14.07, 4.7, 8.49], [5.62, 14.14, 0.18], [3.25, 3.91, 7.37], [13.0, 13.38, 12.17], [14.13, 14.12, 1.91], [12.42, 1.17, 11.38], [6.23, 10.66, 3.95], [12.36, 13.74, 7.83], [4.79, 7.92, 9.57], [13.51, 0.72, 9.37], [3.36, 3.16, 5.16], [7.28, 12.54, 0.55], [12.35, 7.41, 11.42], [12.26, 11.04, 0.68], [9.88, 12.41, 3.73], [7.09, 0.17, 3.69], [12.76, 13.28, 0.14], [10.61, 0.03, 2.84], [4.78, 5.73, 10.31], [9.89, 11.27, 12.33], [6.21, 9.08, 12.74], [13.59, 13.76, 5.85], [0.28, 1.54, 6.0], [2.61, 2.09, 8.66], [10.53, 9.81, 13.99], [0.35, 2.4, 8.26], [11.88, 11.57, 8.62], [8.28, 0.54, 12.05], [3.54, 6.01, 13.57], [12.77, 0.25, 3.77], [1.23, 6.29, 5.31], [10.77, 0.08, 0.49], [3.13, 5.36, 2.19], [3.81, 8.71, 5.89], [2.47, 0.98, 5.21]], "Te": [[13.93, 3.07, 12.28], [7.92, 10.19, 11.11], [9.6, 10.99, 7.7], [10.55, 2.55, 14.35], [4.16, 9.64, 11.34], [0.81, 13.5, 10.69], [4.71, 9.8, 2.1], [6.67, 1.82, 13.54], [12.09, 4.82, 6.92], [1.77, 8.59, 4.4], [10.76, 7.31, 13.41], [12.73, 5.85, 2.69], [7.2, 2.95, 8.44], [8.96, 1.87, 3.46], [1.64, 12.48, 2.16], [12.16, 8.7, 5.94], [7.11, 8.16, 8.47], [2.02, 7.18, 0.83], [8.81, 9.34, 1.39], [6.72, 5.06, 11.72], [4.92, 0.87, 2.41], [0.62, 2.04, 1.21], [2.46, 5.66, 11.33], [7.13, 5.93, 1.28], [11.03, 7.91, 9.31], [0.83, 9.27, 9.29], [3.78, 13.06, 13.18], [0.05, 10.04, 14.12], [3.87, 1.94, 10.89], [10.39, 4.26, 10.36], [0.71, 11.75, 6.18], [3.76, 3.76, 0.32], [7.79, 8.83, 4.68], [5.83, 3.64, 4.41], [3.35, 0.02, 7.45], [6.8, 14.03, 6.16], [10.31, 0.75, 7.4], [11.8, 10.78, 3.22], [4.77, 11.04, 6.05], [7.18, 13.78, 10.11]]}}, "density": {"method": "The volume that VASP's r²SCAN+rVV10 gave after the learned potential's quench.", "known_error": "It was about 4% under the measured density in 32 chalcogenide glasses and films.", "g_per_cm3": 4.38}, "thermal_conductivity": {"method": "Calculated by the harmonic theory of Allen and Feldman, in r²SCAN+rVV10 without spin, by our plane-wave PAW DFT code. That relaxed the cell's atoms again at its volume, to 0.003 eV/Å, and found its force constants by perturbation theory, at 300 eV and Γ. They were interpolated to 4×4×4 wavevectors, with the long-ranged forces of the Born charges. A mode's diffusivity sums its couplings to the others by the heat flux, and we gave that sum's delta function a Gaussian's standard deviation of 0.49 meV, which is four spacings of the lower half of the modes. The modes have Bose–Einstein statistics, and the structure is frozen at every temperature. Anharmonicity, the long free paths of sound waves, any electrons' heat and a film's interfaces are left out.", "known_error": "It usually reads low, and it failed its check on changes. For about 35 chalcogenide glasses and films at room temperature, it gave a median of about 0.75 of the measured value, and 0.6 to 1.15 for eight in ten. Most bulk selenides read about 0.7, as did Ge₂Sb₂Te₅, the best-measured film, while one laboratory's films and two Te-rich glasses mostly read high. It followed the changes among bulk Ge–Ga–Se glasses, but among like tellurides it did worse than assuming none. Other temperatures are unchecked, and many such glasses soften or crystallise below 600 K.", "at_300_k_w_per_m_k": 0.162, "along_x_y_and_z_at_300_k_w_per_m_k": [0.132, 0.157, 0.196], "by_temperature_w_per_m_k": {"100 K": 0.139, "150 K": 0.151, "200 K": 0.156, "250 K": 0.16, "300 K": 0.162, "400 K": 0.164, "500 K": 0.165, "600 K": 0.165}}, "dielectric_response": {"method": "Perturbation theory in r²SCAN+rVV10 by our DFT code, on one shifted k-point, with the ions' part from the harmonic modes at Γ. One soft mode can dominate that part in a cell.", "known_error": "These weren't checked against measurements, and defect levels in a quenched cell's gap can inflate them. In 99 chalcogenide cells the electronic constant was a median 6% above that of a method in VASP, and the static one 9%. In this cell, the program warned that the k-points may be too few for this response.", "electronic_dielectric_constant": 13.9, "static_dielectric_constant": 21.9, "mean_born_charges_e": {"Ge": 1.03, "Si": 0.71, "Te": -1.25}}, "run_times": ["r²SCAN+rVV10 relaxation, perturbation theory with a field and Allen–Feldman sums in our DFT code (100 atoms): 719 s on 16 vCPUs (AMD EPYC)."]}